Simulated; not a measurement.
{"formula": "Ag2CoBr4", "space_group": "I-42m", "property": "orbital make-up of the electronic states", "method": {"name": "r²SCAN+U+rVV10 (U = 2.3 eV on Co), with Löwdin's projections of the states", "program": "our DFT code", "known_error": "In our tests on eleven compounds of Cr to Ni, VASP's U, which acts on other orbitals than our DFT code's, gave the d states 1 to 9 points more of the valence edge, in one made the lowest empty state another band's, and moved the d states' centre up by up to 0.4 eV and the anion's p down by up to 0.6 in the five where those were compared, while another choice of orbitals often changes a share by 10 to 60% of itself."}, "notes": ["Our DFT code projects the states on free atoms' orbitals, made orthogonal by Löwdin's method, and our own script averages over energy, so counts and shares are approximate.", "A shell's centre is the mean energy of the middle 80% of its filled states, over all its element's atoms, and its marks are the means around their 10% and 90% points. Its count includes its share of the bonds, so a formally empty shell has one too.", "Energies are from the valence-band top, and states are counted down to −12 eV, or −17 for Br 4p. A shell may have gaps between its marks, so its centre is a mean and needn't be a level. Weight in a distant band can pull a mark far out, and the centre too.", "The U lowers the filled states of the shell that it acts on and raises the empty ones, so these figures depend on its size.", "The shares of the highest filled and the lowest empty state are means over any states that are degenerate with them. Those within 0.3 eV can differ, since a flatter band nearby can outweigh that state.", "The rest of the states lies in shells that aren't named, such as most elements' outer s, or in no orbital, as between the atoms. At the lowest empty state it is so large that the named shells are a poor description. Most metals' empty p shells aren't projected on, so their neighbours' counts and shares take in part of that weight.", "These states are calculated without spin–orbit coupling, which would split Br 4p.", "The remaining notes are on the crystal's structure and ground state.", "In our tests on five chlorides and bromides, the gap in r²SCAN with a U was up to 1.5 eV too narrow.", "r²SCAN+U+rVV10 can choose the wrong magnetic order, or give one to a crystal that really has none."], "caution": "The crystal's structure or ground state is in some doubt; see the notes after the results.", "structure": {"cell": {"a": 6.871, "c": 7.975}, "sites": [["Ag", "4c", 0, 0.5, 0], ["Co", "2a", 0, 0, 0], ["Br", "8i", 0.2157, 0.2157, 0.1555]], "relaxed_in": "r²SCAN+U+rVV10 (U = 2.3 eV on Co)", "starting_structure": "a calculated one from the Alexandria database"}, "values": {"filled_shells": {"Ag 4d": {"electrons_per_atom": 9.9, "centre_eV": -2.1, "lower_mark_eV": -3.5, "upper_mark_eV": -0.7}, "Co 3d": {"electrons_per_atom": 7.3, "centre_eV": -3.75, "lower_mark_eV": -5.3, "upper_mark_eV": -1.3}, "Br 4p": {"electrons_per_atom": 5.5, "centre_eV": -2.39, "lower_mark_eV": -4.3, "upper_mark_eV": -0.5}}, "shares_within_0.3_eV_of_the_valence_band_top_percent": {"Br 4p": 59, "Ag 4d": 39, "Co 3d": 1, "the rest": 1}, "shares_within_0.3_eV_of_the_conduction_band_bottom_percent": {"Co 3d": 83, "Br 4p": 10, "Ag 4d": 1, "the rest": 7}, "shares_of_the_highest_filled_state_percent": {"Br 4p": 64, "Ag 4d": 35, "the rest": 1}, "shares_of_the_lowest_empty_state_percent": {"Br 4p": 7, "Ag 4d": 2, "the rest": 92}}, "ground_state": {"method": "r²SCAN+U+rVV10", "program": "our DFT code", "energy_above_hull_meV_per_atom": 63, "magnetic_order": "antiferromagnetic"}, "notes_on_the_results": {"notes": ["The remaining notes are on the crystal's structure and ground state.", "The crystal's relaxation moved far from the starting structure.", "The electrons with a U may settle in several states, and this is the lowest that a search found in this cell."]}, "run_times": {"this_property": ["Our DFT code, r²SCAN+U+rVV10 single point with density of states (14 atoms, 4×4×4 k-mesh, 448-point k-mesh for the density of states, spin-polarised): 2.2 min on 16 vCPUs (Intel Xeon)."]}}